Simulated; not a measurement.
{"formula": "Ti2Te3", "space_group": "R-3", "property": "band gap", "method": {"name": "HSE06, without phonons or spin–orbit coupling", "program": "dft", "known_error": "In our tests HSE06 left no gap in two magnets that are measured to have one of about 1 eV or more."}, "notes": ["The calculation keeps the crystal's symmetry, so it could miss a gap that needs orbitals or charges to order, or atoms to pair.", "The remaining notes are on the crystal's structure and ground state.", "r²SCAN+rVV10 can give a metal moments that are too large, or that the real one lacks, and can choose the wrong order."], "caution": "Some of these results are doubtful; see the notes after them.", "values": {"band_gap_eV": 0.0, "sizes_of_the_largest_moments_within_atomic_spheres_μB": {"Ti": 0.88}}, "structure": {"cell": {"a": 6.793, "c": 18.864}, "sites": [["Ti", "3a", 0, 0, 0], ["Ti", "3b", 0, 0, 0.5], ["Ti", "6c", 0, 0, 0.1602], ["Te", "18f", 0.0033, 0.3446, 0.9202]], "relaxed_in": "r²SCAN+rVV10", "starting_structure": "a calculated one from the Materials Project"}, "ground_state": {"method": "r²SCAN+rVV10", "program": "dft", "energy_above_hull_meV_per_atom": 4, "band_gap_eV": 0.0, "band_gap_with_spin_orbit_eV": 0.0, "magnetic_order": "ferromagnetic", "kind_of_order_is_decided_in_this_method": false}, "notes_on_the_results": {"notes": ["It isn't counted as a half-metal in HSE06: the majority spin has a gap of 0.10 eV, but the Fermi level lies at or beyond its lower edge.", "HSE06's run for the gap ends with other moments than the ground state's: the moment on one Ti goes from 0.04 to 0.65 μB and some moments are opposed to the others.", "The remaining notes are on the crystal's structure and ground state.", "The magnetic order is undecided, since the lowest states are too close to rank with confidence."]}, "run_times": {"this_property": ["HSE06 single point with band energies (10 atoms, 4×4×4 k-mesh, bands at 8 k-points, spin-polarised): 13 min on 16 vCPUs (AMD EPYC).", "PBEsol+U single point (10 atoms, 16 k-points, spin-polarised): 12 s on 4 vCPUs (AMD EPYC).", "PBEsol+U search for the lowest filling of the orbitals (10 atoms, 16 k-points, spin-polarised, light settings): 4.0 min on 4 vCPUs (AMD EPYC).", "PBEsol+U single point, 7 runs (10 atoms, 16 k-points, spin-polarised): 13 to 60 s each on 4 vCPUs (AMD EPYC), summing to 3.9 min.", "HSE06 single point with band energies, with its SCF unconverged, 2 runs (10 atoms, 4×4×4 k-mesh, bands at 8 k-points, spin-polarised): 3.4 to 5.2 min each on 16 vCPUs (AMD EPYC).", "Together these used 6.4 vCPU-hours."]}}